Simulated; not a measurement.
{"formula": "La2Ru3IrGe4", "space_group": "P-4m2", "property": "electric field gradients and quadrupole couplings", "method": {"name": "r²SCAN", "program": "dft", "known_error": "These runs use's own PAW data, which differ from the ground state's."}, "notes": ["The gradients are for atoms at rest. Vzz is the tensor's principal value of largest size. A coupling is the size of eQVzz/h, for the isotope's tabulated quadrupole moment Q (Stone, IAEA, INDC(NDS)-0833, 2021). A site's number counts its element's sites in the structure's order.", "Spin–orbit coupling is left out, which can move the gradients at and beside Ir. In our tests it moved some heavy elements' by next to nothing, and Bi's in Bi₂Se₃ by over half."], "values": {"sites": {"La": {"Vzz_1e21_V_per_m2": -15.7, "asymmetry": 0.08, "isotope": "139La", "quadrupole_coupling_size_MHz": 78.0, "highest_NQR_line_MHz": 16.7}, "Ru1": {"Vzz_1e21_V_per_m2": 5.09, "asymmetry": 0.0, "isotope": "101Ru", "quadrupole_coupling_size_MHz": 56.6, "highest_NQR_line_MHz": 17.0}, "Ru2": {"Vzz_1e21_V_per_m2": 5.06, "asymmetry": 0.0, "isotope": "101Ru", "quadrupole_coupling_size_MHz": 56.3, "highest_NQR_line_MHz": 16.9}, "Ru3": {"Vzz_1e21_V_per_m2": -1.05, "asymmetry": 0.0, "isotope": "101Ru", "quadrupole_coupling_size_MHz": 11.7, "highest_NQR_line_MHz": 3.5}, "Ir": {"Vzz_1e21_V_per_m2": 5.9, "asymmetry": 0.0, "Vzz_axis": "along c", "isotope": "191Ir", "quadrupole_coupling_size_MHz": 116, "highest_NQR_line_MHz": 58.2}, "Ge1": {"Vzz_1e21_V_per_m2": 5.87, "asymmetry": 0.33, "isotope": "73Ge", "quadrupole_coupling_size_MHz": 27.8, "highest_NQR_line_MHz": 4.59}, "Ge2": {"Vzz_1e21_V_per_m2": 9.23, "asymmetry": 0.02, "isotope": "73Ge", "quadrupole_coupling_size_MHz": 43.8, "highest_NQR_line_MHz": 7.29}}}, "structure": {"cell": {"a": 4.281, "c": 10.26}, "sites": [["La", "2g", 0, 0.5, 0.2465], ["Ru", "1a", 0, 0, 0], ["Ru", "1b", 0.5, 0.5, 0], ["Ru", "1c", 0.5, 0.5, 0.5], ["Ir", "1d", 0, 0, 0.5], ["Ge", "2g", 0, 0.5, 0.6179], ["Ge", "2g", 0, 0.5, 0.8873]], "relaxed_in": "r²SCAN", "starting_structure": "a guess, made by putting other elements into another crystal's structure, and relaxing or resizing it with learned potentials"}, "ground_state": {"method": "r²SCAN", "program": "dft", "energy_above_hull_meV_per_atom": 0, "magnetic_order": "none"}, "notes_on_the_results": {"notes": ["By Löwdin's projections in the DFT code, Ir's d orbitals hold 8.07 electrons, and dxy + dx²−y² − (dxz + dyz)/2 − dz² is −0.17, with z along the axis of Vzz. These counts move charge from anions to cations, so they compare only between sites with like neighbours, and to about 0.03 electron. A positive imbalance makes Vzz more positive, but uneven p orbitals, which aren't counted, often outweigh it.", "The gradient at Ir is less sure than the known error says.", "At La, Ru1, Ru2, Ru3, Ge1 and Ge2, a coarser mesh of k-points may change the gradient by up to a quarter, or by 0.04 × 10²¹ V/m² where it is small."]}, "run_times": {"this_property": ["r²SCAN single point with electric field gradients (10 atoms, 2,250 k-points): 3.4 min on 4 vCPUs (Intel Xeon).", "r²SCAN single point with electric field gradients on a coarser k-mesh as a check (10 atoms, 968 k-points): 59 s on 4 vCPUs (Intel Xeon).", "r²SCAN single point (10 atoms, 486 k-points): 46 s on 4 vCPUs (AMD EPYC).", "Together these used 21 vCPU-minutes."]}}